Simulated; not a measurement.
{"formula": "LaRh2Ga5", "space_group": "Immm", "property": "electric field gradients and quadrupole couplings", "method": {"name": "r²SCAN", "program": "dft", "known_error": "In our tests on 74 crystals, 83 quadrupole couplings of various elements lay typically 10% from the measured ones, and within 25% four times in five, though small ones can be far off."}, "notes": ["The gradients are for atoms at rest. Vzz is the tensor's principal value of largest size. A coupling is the size of eQVzz/h, for the isotope's tabulated quadrupole moment Q (Stone, IAEA, INDC(NDS)-0833, 2021). A site's number counts its element's sites in the structure's order."], "caution": "Some of these results are doubtful; see the notes after them.", "structure": {"cell": {"a": 4.105, "b": 7.037, "c": 10.081}, "sites": [["La", "2a", 0, 0, 0], ["Rh", "4j", 0.5, 0, 0.2659], ["Ga", "2d", 0.5, 0, 0.5], ["Ga", "8l", 0, 0.1928, 0.3491]], "relaxed_in": "r²SCAN", "starting_structure": "a calculated one from the Alexandria database"}, "values": {"sites": {"La": {"Vzz_1e21_V_per_m2": 11.9, "asymmetry": 0.04, "isotope": "139La", "quadrupole_coupling_size_MHz": 59.1, "highest_NQR_line_MHz": 12.7}, "Rh": {"Vzz_1e21_V_per_m2": -2.41, "asymmetry": 0.87}, "Ga1": {"Vzz_1e21_V_per_m2": -15.6, "asymmetry": 0.21, "Vzz_axis": "along c (towards a neighbouring Rh)", "isotope": "69Ga", "quadrupole_coupling_size_MHz": 64.4, "highest_NQR_line_MHz": 32.5}, "Ga2": {"Vzz_1e21_V_per_m2": 5.24, "asymmetry": 0.94, "Vzz_axis": "along c", "isotope": "69Ga", "quadrupole_coupling_size_MHz": 21.7, "highest_NQR_line_MHz": 12.3}}}, "ground_state": {"method": "r²SCAN", "program": "dft", "energy_above_hull_meV_per_atom": 44, "magnetic_order": "none"}, "notes_on_the_results": {"notes": ["By Löwdin's projections, Ga1's p orbital along the axis of Vzz holds 0.81 electrons, and the two across it 0.62 each on average; Ga2's p orbital along the axis of Vzz holds 0.66 electrons, and the two across it 0.73 each on average. These counts move charge from anions to cations, so they compare only between sites with like neighbours, and to about 0.03 electron. In our tests an imbalance of under 0.2 electron followed the gradient poorly.", "At La and Rh, a coarser mesh of k-points may change the gradient by up to a quarter, or by 0.04 × 10²¹ V/m² where it is small.", "Where the asymmetry is near 1, Vzz's sign and axis say little."]}, "run_times": {"this_property": ["r²SCAN single point with electric field gradients, 2 runs (8 atoms): 14 s (1,536 k-points) and 15 s (2,560 k-points) on 16 vCPUs (AMD EPYC).", "r²SCAN single point (8 atoms, 576 k-points): 19 s on 4 vCPUs (AMD EPYC).", "Together these used 9.0 vCPU-minutes."]}}